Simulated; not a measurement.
{"formula": "Ni12ZnSi3", "space_group": "P4/mmm", "property": "Bader charges", "method": {"name": "r²SCAN, with Bader's analysis of the density", "program": "our DFT code", "known_error": "In our tests on over 100 crystals, our DFT code's and VASP's mean charges of an element differed by 0.01 e in the median, and by about 0.3 e at most, in perchlorates, where our DFT code's match a calculation with all the electrons."}, "notes": ["A Bader charge is not an oxidation state: in a salt it's usually smaller, and in an alloy it also counts how the atoms share the space.", "Our own script averages the atoms' charges, and gives any maximum of the density on a bond between two like atoms of a non-metal or metalloid to those atoms.", "Electrons between the atoms, as in an electride, count as an atom's unless the density has a maximum there.", "The remaining notes are on the crystal's structure and ground state.", "r²SCAN can give a metal moments that are too large, or that the real one lacks, and can choose the wrong order."], "caution": "The crystal's structure or ground state is in some doubt; see the notes after the results.", "structure": {"cell": {"a": 3.481, "c": 13.94}, "sites": [["Ni", "1a", 0, 0, 0], ["Ni", "1b", 0, 0, 0.5], ["Ni", "2g", 0, 0, 0.2539], ["Ni", "4i", 0, 0.5, 0.1302], ["Ni", "4i", 0, 0.5, 0.3762], ["Zn", "1c", 0.5, 0.5, 0], ["Si", "1d", 0.5, 0.5, 0.5], ["Si", "2h", 0.5, 0.5, 0.2498]], "relaxed_in": "r²SCAN", "starting_structure": "a calculated one from the Alexandria database"}, "values": {"mean_charges_e": {"Ni": -0.14, "Zn": 0.32, "Si": 0.46}, "mean_basin_volumes_Å3": {"Ni": 10.5, "Zn": 10.3, "Si": 10.7}}, "ground_state": {"method": "r²SCAN", "program": "our DFT code", "energy_above_hull_meV_per_atom": 7, "magnetic_order": "ferromagnetic", "kind_of_order_is_decided_in_this_method": false}, "notes_on_the_results": {"notes": ["The remaining notes are on the crystal's structure and ground state.", "The magnetic order is undecided, since the lowest states are too close to rank with confidence."]}, "run_times": {"this_property": ["Our DFT code, r²SCAN single point with Bader charges (16 atoms, 1,568 k-points, spin-polarised): 1.8 min on 16 vCPUs (AMD EPYC)."]}}